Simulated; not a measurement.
{"formula": "CoSc2SnO6", "space_group": "R3", "property": "relaxed structure and formation energy", "method": {"name": "r²SCAN+U (U = 2.3 eV on Co)", "program": "dft", "known_error": "On oxides and halides with a U in our tests, it missed measured formation enthalpies by 0.03 eV per atom and volumes by 1% on average. Its competing phases and elements may have used one too. Put on one zero, their energies agreed within 0.13 meV per atom in nine of ten, but about one magnetic run in fifty ended in another state."}, "notes": ["A learned potential took the relaxation's first steps, and DFT finished it. No distortion of lower symmetry was looked for, except any that an order of spins or orbitals brings, so the crystal may be unstable against one.", "The values with spin–orbit coupling rest on a further run, with no atom moved and the spins started along c. All the others leave it out.", "The hull is built from a list of measured and predicted phases of these elements, in the same method. Most of those were relaxed by a learned potential and then loosely by DFT, which in a few left the potential's cell as it was.", "The energies of the metals with a U, and of O₂, F₂ and Cl₂, each have a shift that is fitted to measured formation enthalpies.", "A label such as Sc1 counts that element's sites, in the structure's order.", "Our list of phases has no other structure of this formula, so none was compared.", "Its gap is called direct or indirect in the zone of the magnetic cell, which is twice as large as the crystal's primitive cell and folds its bands.", "In our tests on oxides, the gap in r²SCAN with a U missed measured ones by 0.5 eV on average, and was about as often too wide as too narrow.", "r²SCAN+U can choose the wrong magnetic order, or give one to a crystal that really has none."], "caution": "Some of these results are doubtful; see the notes after them.", "structure": {"cell": {"a": 5.306, "c": 14.249}, "sites": [["Co", "3a", 0, 0, 0], ["Sc", "3a", 0, 0, 0.2145], ["Sc", "3a", 0, 0, 0.7143], ["Sn", "3a", 0, 0, 0.5064], ["O", "9b", 0.0072, 0.3091, 0.1094], ["O", "9b", 0.0387, 0.6692, 0.274]], "relaxed_in": "r²SCAN+U (U = 2.3 eV on Co)", "before_relaxation": {"source": "a calculated one from the Alexandria database", "space_group": "R3", "cell": {"a": 5.352, "c": 14.409}, "sites": [["Co", "3a", 0, 0, 0], ["Sc", "3a", 0, 0, 0.2141], ["Sc", "3a", 0, 0, 0.7131], ["Sn", "3a", 0, 0, 0.5052], ["O", "9b", 0.005, 0.307, 0.1084], ["O", "9b", 0.0374, 0.6692, 0.2735]]}}, "values": {"formation_energy_eV_per_atom": -2.766, "energy_above_hull_meV_per_atom": 44, "band_gap_eV": 3.41, "gap_is_direct": false, "least_direct_gap_eV": 3.44, "density_g_per_cm3": 5.21, "volume_Å3_per_atom": 11.58, "magnetic_order": "antiferromagnetic", "kind_of_order_is_decided_in_this_method": true, "net_moment_μB_per_formula_unit": 0.0, "formation_energy_with_spin_orbit_eV_per_atom": -2.764, "band_gap_with_spin_orbit_eV": 3.4, "dimensions_of_bonding": 3, "is_polar": true, "nearest_neighbours_Å": {"Sn–O": 2.03, "Sc–O": 2.05, "Co–O": 2.07}, "neighbours": {"Co": "6 O (3 at 2.07 and 3 at 2.25 Å) [CoO₆ octahedron, angles 77 to 104°]", "Sc1": "6 O (3 at 2.05 and 3 at 2.21 Å) [ScO₆ octahedron, angles 79 to 104°]", "Sc2": "6 O (3 at 2.07 and 3 at 2.19 Å) [ScO₆ octahedron, angles 77 to 103°]", "Sn": "6 O (3 at 2.03 and 3 at 2.13 Å) [SnO₆ octahedron, angles 79 to 102°]", "O1": "1 Sn at 2.03 Å, 2 Sc at 2.07 and 2.21 Å and 1 Co at 2.25 Å", "O2": "2 Sc at 2.05 and 2.19 Å, 1 Co at 2.07 Å and 1 Sn at 2.13 Å"}, "shortest_distances_of_other_pairs_Å": {"Sc–Sn": 2.96, "Co–Sc": 3.06, "Co–Sn": 3.82, "Sc–Sc": 3.87}, "lowest_mixture_of_other_formulas": [{"formula": "Sc2O3", "space_group": "Ia-3", "share_of_atoms": 0.5, "formation_energy_eV_per_atom": -3.946, "structure_is_from": "the Materials Project"}, {"formula": "SnO2", "space_group": "P4_2/mnm", "share_of_atoms": 0.3, "formation_energy_eV_per_atom": -1.968, "structure_is_from": "the Materials Project"}, {"formula": "CoO", "space_group": "P6_3mc", "share_of_atoms": 0.2, "formation_energy_eV_per_atom": -1.233, "structure_is_from": "the Materials Project"}], "energy_above_that_mixture_meV_per_atom": 44}, "notes_on_the_results": {"notes": ["The lowest orders that were compared lie within 1 meV per magnetic atom of each other, so in this method the crystal would order only below about 10 K, if at all, unless other pairs of spins couple more strongly.", "Through its 6 O, Co shares a face with 1 Sc, edges with 3 Sc, and corners with 3 Sc and 6 Sn. Through its 6 O, Sc1 shares a face with 1 Co, edges with 3 Sn, and corners with 3 Co and 6 Sc (Sc–O–Sc 130 to 132°). Through its 6 O, Sc2 shares a face with 1 Sn, edges with 3 Co, and corners with 6 Sc (Sc–O–Sc 130 to 132°) and 3 Sn. Through its 6 O, Sn shares a face with 1 Sc, edges with 3 Sc, and corners with 6 Co and 3 Sc.", "The formation energy is relative to Co's fitted energy, hcp Sc (ferromagnetic in r²SCAN, unlike the real metal; the moments lower that metal by about 40 meV per Sc atom), grey Sn and O₂'s fitted energy.", "The CoO in the mixture lies 4 meV per atom below its usual form, which is in space group Fm-3m (COD 1533087).", "Occupations of the d shells' natural orbitals, out of 1 for each spin, with U = 2.3 eV on Co: Co, majority 1.00 × 3, 0.99 × 2 and minority 0.99 × 2, 0.11 × 2, 0.04.", "The electrons with a U may settle in several states, and this is the lowest that a search found in this cell."]}, "run_times": {"relaxation_and_ground_state": ["The learned potential PET-OMat, first guess at the structure, which DFT may not use (10 atoms): 11 s on 4 vCPUs (AMD EPYC).", "r²SCAN+U single point, 11 runs: from 7 s (10 atoms, 98 k-points, light settings) to 31 s (10 atoms, 7×7×7 k-mesh, spin-polarised) on 4 vCPUs (AMD EPYC), summing to 2.7 min.", "r²SCAN+U single point, 4 runs (spin-polarised): from 12 s (10 atoms, 392 k-points) to 16 s (20 atoms, 196 k-points) on 16 vCPUs (AMD EPYC), summing to 59 s.", "r²SCAN+U search for the lowest filling of the orbitals, 2 runs (spin-polarised, light settings): 11 s (20 atoms, 16 k-points) and 29 s (10 atoms, 25 k-points) on 4 vCPUs (AMD EPYC).", "r²SCAN+U relaxation (10 atoms, 98 k-points, spin-polarised, 5 steps): 12 s on 16 vCPUs (AMD EPYC).", "r²SCAN+U single point with band energies, 2 runs (20 atoms, 196 k-points, spin-polarised): 23 s (bands at 25 k-points) and 24 s (bands at 47 k-points) on 16 vCPUs (AMD EPYC).", "r²SCAN+U single point with band energies (20 atoms, 32 k-points, bands at 10 k-points, spin-polarised): 27 s on 4 vCPUs (AMD EPYC).", "r²SCAN+U+SOC single point with band energies (20 atoms, 32 k-points, bands at 10 k-points): 56 s on 16 vCPUs (AMD EPYC).", "Together these used 63 vCPU-minutes."]}}